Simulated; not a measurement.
{"formula": "Sc2TiIn", "space_group": "Cmcm", "property": "magnetic moments under pressure", "method": {"name": "r²SCAN, from cells of slightly less and more volume with the shape and atoms relaxed, at 0 K", "program": "dft", "known_error": "In our tests of r²SCAN on three strongly magnetic metals, the net moment's fall with pressure was within 12% of the measured one in two of them, but three times too small in YFe₂, and in 29 crystals whose d ln m/d ln V was 1 or more, another meta-GGA found no magnetic order in half, and typically differed by a factor of two in the rest."}, "notes": ["The remaining notes are on the crystal's structure and ground state.", "r²SCAN can give a metal moments that are too large, or that the real one lacks, and can choose the wrong order."], "structure": {"cell": {"a": 6.617, "b": 10.444, "c": 5.049}, "sites": [["Sc", "8g", 0.2528, 0.1008, 0.25], ["Ti", "4c", 0, 0.8603, 0.25], ["In", "4c", 0, 0.3386, 0.25]], "relaxed_in": "r²SCAN", "starting_structure": "a calculated one from the Open Quantum Materials Database"}, "values": {"log_moment_slope_with_log_volume": 0.39, "hydrostatic_bulk_modulus_GPa": 73.6}, "ground_state": {"method": "r²SCAN", "program": "dft", "energy_above_hull_meV_per_atom": 24, "magnetic_order": "antiferromagnetic"}, "notes_on_the_results": {"notes": ["With 2% less and more volume (steps of 0.02 in ln V), and the shape and atoms relaxed, in the same magnetic order, the pressure changes by +1.53 and −1.41 GPa, which is a bulk modulus of 73.6 GPa. Each 1% of volume changes a by 0.40%, b by 0.29% and c by 0.31%.", "The integral of the spin density's size, which is 0.80 μB per atom, changes by −0.77% when squeezed and by +0.80% when stretched, so d ln m/d ln V is 0.39."]}, "run_times": {"this_property": ["r²SCAN relaxation in a fixed cell, 6 runs (16 atoms, 240 k-points, spin-polarised): from 30 s (2 steps) to 75 s (4 steps) on 16 vCPUs (Intel Xeon), summing to 5.1 min."]}}